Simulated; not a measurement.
{"formula": "Ni3Si", "space_group": "Pm-3m", "property": "relaxed structure and ground state", "method": {"name": "r²SCAN+D4", "program": "dft", "in_general": "The crystal is relaxed with density functional theory in a plane-wave PAW code, using r²SCAN+D4, with spin. That is r²SCAN, a meta-GGA functional, with the D4 correction for dispersion forces. DFT starts from a learned potential's guess (PET-MAD or PET-OMat) where that lies near the starting structure, and from the starting structure too where the guess goes far. A few collinear magnetic orders are tried wherever a moment survives, and the relaxation keeps the starting symmetry unless such an order lowers it. All this is at 0 K, for perfectly ordered crystals, without zero-point energy, spin–orbit coupling or a Hubbard U. D4 adds an attraction between pairs of atoms, whose strength goes by their elements, their numbers of neighbours and their estimated charges, and a term for triples. For many elements the pairs' strength can change abruptly with the number of neighbours, which put steps of up to 40 meV per atom in the energies of their measured crystals as we scaled the cells. Such steps turned up with Be, Na, Mg, K, Ca, Cr, Mn, Fe, Co, Ni, Rb, Sr, Tc, Ru, Pd, In, Sn, Cs, Ba, Eu, Re, Os, Tl and Pb, though seldom with some of them. Smaller ones, of up to about 7 meV per atom, also turned up with some of the other elements, most often Mo and W."}, "notes": ["The dispersion term of r²SCAN+D4 can change abruptly with an atom's number of neighbours. As we scaled measured crystals' cells, this put steps of up to 12 meV per atom in the energies of some with Ni. We didn't check this crystal or its elements' references for such a step. One could make its cell and energy wrong."], "structure": {"cell": {"a": 3.454}, "sites": [["Ni", "3c", 0, 0.5, 0.5], ["Si", "1a", 0, 0, 0]], "relaxed_in": "r²SCAN+D4", "starting_structure": "a calculated one from the Materials Project", "before_relaxation": {"space_group": "Pm-3m", "cell": {"a": 3.464}, "sites": [["Ni", "3c", 0, 0.5, 0.5], ["Si", "1a", 0, 0, 0]]}}, "values": {"volume_Å3_per_atom": 10.3, "density_g_per_cm3": 8.23, "formation_energy_eV_per_atom": -0.462, "band_gap_eV": 0.0, "magnetic_order": "none"}, "notes_on_the_results": {"notes": ["Relaxed Ni₃Si: space group Pm-3m, 4 atoms in the primitive cell, 10.30 Å³ per atom, 8.23 g/cm³", "Neighbours: Ni has 8 Ni at 2.44 Å and 4 Si at 2.44 Å [cuboctahedron]. Si has 12 Ni at 2.44 Å [cuboctahedron]. The shortest Si–Si distance is 3.45 Å.", "Formation energy: −0.462 eV per atom, from ferromagnetic fcc Ni (space group Fm-3m) and Si (space group Fd-3m).", "Magnetism: no moments. No lower state came from starting with parallel spins. The first, coarse run had moments, which died in the relaxation.", "Band gap (r²SCAN+D4): none, so it is a metal. The density of states at the Fermi level, averaged over about 0.1 eV, is 0.50 per eV per atom."]}, "run_times": {"this_calculation": ["r²SCAN+D4 single point, 4 runs (4 atoms): from 2 s (686 k-points, light settings) to 14 s (686 k-points, spin-polarised, light settings) on 4 vCPUs, summing to 25 s.", "r²SCAN+D4 relaxation, 2 runs (4 atoms): 18 s (5,324 k-points, 4 steps) and 28 s (864 k-points, spin-polarised, 5 steps) on 4 vCPUs (AMD EPYC).", "r²SCAN+D4 single point with band energies (4 atoms, 1,024 k-points, bands at 190 k-points): 4 s on 4 vCPUs (AMD EPYC).", "Together these used 5.0 vCPU-minutes."]}}